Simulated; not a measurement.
{"formula": "Ti2PdPt2", "space_group": "P4/mbm", "property": "orbital make-up of the electronic states", "method": {"name": "r²SCAN, with Löwdin's projections of the states", "program": "our DFT code", "known_error": "In our tests on 61 crystals, our DFT code and VASP agreed within 0.05 eV on a centre and 1 point on a share nine times in ten, but another choice of orbitals often changes a share by 10 to 60% of itself, and typically moves a centre by 0.1 eV, or by 0.3 for an early metal's d and 0.7 for a metal's p."}, "notes": ["Our DFT code projects the states on free atoms' orbitals, made orthogonal by Löwdin's method, and our own script averages over energy, so counts and shares are approximate.", "A shell's centre is the mean energy of the middle 80% of its filled states, over all its element's atoms, and its marks are the means around their 10% and 90% points. Its count includes its share of the bonds, so a formally empty shell has one too.", "Energies are from the Fermi level, and states are counted down to −12 eV, or −17 for Ti 3d. A shell may have gaps between its marks, so its centre is a mean and needn't be a level. Weight in a distant band can pull a mark far out, and the centre too.", "Densities of states are of both spins, and are converged to about 5%, except beside narrow peaks and in dips. Those at the Fermi level are averaged over about 0.1 eV, so beside a steep edge they take in its tail.", "The rest of the states lies in shells that aren't named, such as most elements' outer s, or in no orbital, as between the atoms. Most metals' empty p shells aren't projected on, so their neighbours' counts and shares take in part of that weight.", "These states are calculated without spin–orbit coupling, which would split Pt 5d."], "values": {"filled_shells": {"Ti 3d": {"electrons_per_atom": 2.8, "centre_eV": -2.63, "lower_mark_eV": -5.7, "upper_mark_eV": -0.4}, "Pd 4d": {"electrons_per_atom": 9.3, "centre_eV": -2.72, "lower_mark_eV": -4.7, "upper_mark_eV": -1.5}, "Pt 5d": {"electrons_per_atom": 8.9, "centre_eV": -4.42, "lower_mark_eV": -5.9, "upper_mark_eV": -2.4}}, "states_at_the_fermi_level_per_eV_per_atom": 0.49, "mean_states_per_eV_per_atom_in_ranges_from_the_fermi_level": {"−1.5 to 0 eV": 0.61, "−0.3 to 0 eV": 0.37, "0 to 0.3 eV": 0.76, "0 to 1.5 eV": 1.02}, "shares_at_the_fermi_level_percent": {"Ti 3d": 58, "Pt 5d": 14, "Pd 4d": 12, "the rest": 16}, "states_at_the_fermi_level_per_eV_per_atom_of_its_element": {"Ti 3d": 0.71, "Pd 4d": 0.3, "Pt 5d": 0.17}}, "structure": {"cell": {"a": 7.328, "c": 2.977}, "sites": [["Ti", "4g", 0.167, 0.667, 0], ["Pd", "2b", 0, 0, 0.5], ["Pt", "4h", 0.366, 0.866, 0.5]], "relaxed_in": "r²SCAN", "starting_structure": "a calculated one from the Alexandria database"}, "ground_state": {"method": "r²SCAN", "program": "our DFT code", "energy_above_hull_meV_per_atom": 67, "magnetic_order": "none"}, "notes_on_the_results": {"notes": ["Within 1.5 eV of the Fermi level the density of states, per eV and atom and averaged over about 0.1 eV, is highest (1.50) at the upper end of that range. Within 1.5 eV of the Fermi level it is lowest (0.34) at −0.15 eV."]}, "run_times": {"this_property": ["Our DFT code, r²SCAN single point with density of states (10 atoms, 300 k-points, 1,782-point k-mesh for the density of states): 17 s on 16 vCPUs (AMD EPYC)."]}}